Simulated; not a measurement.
{"formula": "CaY2S4", "space_group": "Fd-3m", "property": "effective masses", "method": {"name": "r²SCAN+rVV10 without spin–orbit coupling or phonons, as the bare bands' conductivity masses, averaged over each edge's carriers at 300 K", "program": "The DFT code and BoltzTraP2 26.3.1", "known_error": "In our tests against HSE06 with spin–orbit coupling, r²SCAN's mean masses were 8% off for the electrons of 12 semiconductors and 13% off for the holes of nine, which were mostly too light."}, "notes": ["The distance to the next band is the least at one k-point, among the states within 0.1 eV of the edge.", "Spin–orbit coupling splits a degenerate valence top, and in our tests on nine cubic crystals made the holes' density-of-states mass 1.8 times lighter.", "The remaining notes are on the crystal's structure and ground state.", "The gap in r²SCAN+rVV10 is typically 20 to 30% too narrow, by our tests."], "caution": "The crystal's structure or ground state is in some doubt; see the notes after the results.", "values": {"electron_mass_mₑ": 0.56, "electron_density_of_states_mass_mₑ": 0.88, "effective_density_of_conduction_states_at_300_K_per_cm3": 2.1e+19, "conduction_bottom_at": "Γ", "distance_to_the_next_conduction_band_eV": 0.0, "hole_mass_mₑ": 2.6, "hole_density_of_states_mass_mₑ": 8.9, "effective_density_of_valence_states_at_300_K_per_cm3": 6.7e+20, "valence_top_at": "Γ", "distance_to_the_next_valence_band_eV": 0.0}, "structure": {"origin_choice": 2, "cell": {"a": 11.443}, "sites": [["Ca", "8a", 0.125, 0.125, 0.125], ["Y", "16d", 0.5, 0.5, 0.5], ["S", "32e", 0.2608, 0.2608, 0.2608]], "relaxed_in": "r²SCAN+rVV10", "starting_structure": "a calculated one from the Open Quantum Materials Database"}, "ground_state": {"method": "r²SCAN+rVV10", "program": "dft", "energy_above_hull_meV_per_atom": 63, "magnetic_order": "none"}, "notes_on_the_results": {"notes": ["Two bands meet at the conduction bottom, to within 5 meV.", "Three bands meet at the valence top, to within 5 meV.", "The remaining notes are on the crystal's structure and ground state.", "Another structure of this formula, one from the Materials Project in space group Pnma, lies 63 meV per atom below the crystal."]}, "run_times": {"this_property": ["r²SCAN+rVV10 single point with band energies (14 atoms, 3×3×3 k-mesh, bands at 10 k-points): 9 s on 4 vCPUs (Intel Xeon).", "r²SCAN+rVV10 single point with band energies, 5 runs (14 atoms, 3×3×3 k-mesh): from 11 s (bands at 65 k-points) to 52 s (bands at 320 k-points) on 16 vCPUs (Intel Xeon), summing to 2.0 min.", "BoltzTraP2, band interpolation and Boltzmann transport (14 atoms, 8 bands, 406 irreducible k-points): 8 s on 4 vCPUs (Intel Xeon).", "Together these used 34 vCPU-minutes."]}}